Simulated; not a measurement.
{"formula": "Li2PaBr6", "space_group": "P-31m", "property": "effective masses", "method": {"name": "r²SCAN+rVV10 without spin–orbit coupling or phonons, as the bare bands' conductivity masses, averaged over each edge's carriers at 300 K", "program": "The DFT code and BoltzTraP2 26.3.1"}, "notes": ["A carrier's mass is the harmonic mean over directions.", "The distance to the next band is the least at one k-point, among the states within 0.1 eV of the edge.", "A density-of-states mass is that of one band with both spins which would hold as many carriers.", "The moments are held in their order, which a real crystal may have lost at 300 K. Another order, even of nearly the same energy, can halve or double a heavy mass.", "Values are capped at 50 mₑ. A heavier mass is only rough, and the interpolation's noise can make it far too light.", "In reality an actinide's 5f bands are much changed by spin–orbit coupling and by correlation, which are left out, so the figures for any edge that is made of them are only a rough guide.", "The remaining notes are on the crystal's structure and ground state.", "Few compounds of Pa have been made, so a missing competing phase is likelier than usual.", "A partly filled 5f shell has several states in r²SCAN, and a calculation can end in one that is up to 0.1 eV per atom above the lowest, with another gap and another ranking of the magnetic orders.", "r²SCAN puts the filled 5f levels of protactinium too high and the empty ones too low, so the real gap may be much wider than r²SCAN's, as it was by 1.5 to 2 eV in our tests of three dioxides.", "With spin–orbit coupling a gap in r²SCAN+rVV10 is usually too narrow, so it needn't be nearer the real one than the gap without.", "r²SCAN+rVV10 can choose the wrong magnetic order, or give one to a crystal that really has none."], "caution": "Some of these results are doubtful; see the notes after them.", "values": {"electron_mass_mₑ": 17, "electron_masses_by_direction_mₑ": {"in the ab plane": 13, "along c": 37}, "electron_density_of_states_mass_mₑ": 13, "effective_density_of_conduction_states_at_300_K_per_cm3": 1.2e+21, "conduction_bottom_at": "M", "distance_to_the_next_conduction_band_of_its_spin_eV": 0.0, "distance_to_the_conduction_bottom_of_the_other_spin_eV": 0.39, "hole_mass_mₑ": "over 50", "hole_masses_by_direction_mₑ": {"in the ab plane": "over 50", "along c": "over 50"}, "hole_density_of_states_mass_mₑ": 23, "effective_density_of_valence_states_at_300_K_per_cm3": 2.7e+21, "valence_top_at": "M", "distance_to_the_next_valence_band_of_its_spin_eV": 2.36, "distance_to_the_valence_top_of_the_other_spin_eV": 2.37}, "structure": {"cell": {"a": 6.869, "c": 6.32}, "sites": [["Li", "2c", "1/3", "2/3", 0], ["Pa", "1a", 0, 0, 0], ["Br", "6k", 0.3397, 0, 0.2463]], "relaxed_in": "r²SCAN+rVV10", "starting_structure": "a guess, made by putting other elements into another crystal's structure, and relaxing or resizing it with learned potentials"}, "ground_state": {"method": "r²SCAN+rVV10", "program": "dft", "energy_above_hull_meV_per_atom": 0, "magnetic_order": "ferromagnetic", "kind_of_order_is_decided_in_this_method": false}, "notes_on_the_results": {"notes": ["Holes, whose edge lies at M: 2100 mₑ in the ab plane and 160 along c, with a harmonic mean of 410. Their density-of-states mass, that of one band with both spins which would hold as many carriers as all their valleys do, is 22.8 mₑ. At the edge's own wavevector, the next band of its spin lies 2.43 eV lower. Among the states within 0.1 eV of the edge, that vertical distance falls to about 2.36 eV. The other spin's edge lies about 2.37 eV lower.", "The gap of these bands, 1.24 eV, is well under HSE06's, 3.33, so their edges may be other states than the real ones, or have other shapes.", "A check of the slopes at some points suggests that the interpolation makes the electrons about 10% too heavy.", "The remaining notes are on the crystal's structure and ground state.", "The ground state's moments on protactinium are the spins alone, without the orbital moments that spin–orbit coupling brings. The real moments on protactinium, and their order, may be quite different, or they may vanish.", "The magnetic order is undecided, since the lowest states are too close to rank with confidence."], "on_the_method": {"known_error": "We have no test on magnets or on bands as narrow as its electrons' and holes', whose masses depend strongly on the functional, and whose real carriers often hop as small polarons."}}, "run_times": {"this_property": ["r²SCAN+rVV10 single point with band energies, 4 runs (9 atoms, 150 k-points, spin-polarised): from 6 s (bands at 88 k-points) to 27 s (bands at 320 k-points) on 16 vCPUs, summing to 64 s.", "r²SCAN+rVV10 single point with band energies (9 atoms, 150 k-points, bands at 1 k-point, spin-polarised): 9 s on 4 vCPUs (AMD EPYC).", "BoltzTraP2, band interpolation and Boltzmann transport (9 atoms, 10 bands, 89 irreducible k-points): 5 s on 4 vCPUs (Intel Xeon).", "Together these used 18 vCPU-minutes."]}}